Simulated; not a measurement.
{"formula": "Y4RuZn", "space_group": "C2/c", "property": "magnetic ground state among collinear orders", "method": {"name": "r²SCAN", "program": "dft", "known_error": "On metals with no moment on V to Ni or in an f shell in our tests, it told rightly whether a magnet has a net moment or is an antiferromagnet in 4 of 7, gave moments to 7 of 18 that have no magnetic order, and made weak magnets' moments several times too large. Its competing phases and elements may have used any of our builds. Put on one zero, their energies agreed within 0.13 meV per atom in nine of ten, but about one magnetic run in fifty ended in another state."}, "notes": ["The moments are spins alone, and a site's is that within a sphere whose radius is about 0.4 of its atom's shortest bond.", "A label such as Y2 counts that element's sites, in the structure's order.", "The polarisation is averaged over about 0.1 eV."], "caution": "Some of these results are doubtful; see the notes after them.", "structure": {"cell": {"a": 8.382, "b": 12.359, "c": 6.287, "beta": 104.43}, "sites": [["Y", "8f", 0.1041, 0.1697, 0.0351], ["Y", "8f", 0.2042, 0.419, 0.4191], ["Ru", "4e", 0, 0.0027, 0.25], ["Zn", "4e", 0, 0.6303, 0.25]], "relaxed_in": "r²SCAN", "starting_structure": "a calculated one from the Alexandria database"}, "values": {"magnetic_order": "ferromagnetic", "kind_of_order_is_decided_in_this_method": false, "net_moment_μB_per_formula_unit": 0.24, "magnetisation_T": 0.017, "site_moments_μB": {"Y2": 0.04, "Ru": -0.05}, "spin_polarisation_at_fermi_level_percent": 5}, "ground_state": {"method": "r²SCAN", "program": "dft", "energy_above_hull_meV_per_atom": 38}, "notes_on_the_results": {"notes": ["The magnetic order is undecided, since a rougher run with opposed spins, which are slight within the atomic spheres, ended near or below parallel spins and wasn't followed up. The values are for the lowest of the other states. DFT often gives a metal weak moments that the real one lacks, so this one's may not be real.", "No state is clearly lower than this one, of those found from nine collinear starts. One rougher run, whose opposed spins are slight within the atomic spheres, ended 0.2 meV per magnetic atom above parallel spins, and isn't counted among the other states. The atoms that count as magnetic here are half of the Y and all of the Ru."]}}